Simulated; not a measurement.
{"formula": "Ba3Lu2O5F2", "space_group": "I4/mmm", "property": "electric field gradients and quadrupole couplings", "method": {"name": "r²SCAN", "program": "dft", "known_error": "In our tests on 74 crystals, 83 quadrupole couplings of various elements lay typically 10% from the measured ones, and within 25% four times in five, though small ones can be far off."}, "notes": ["The gradients are for atoms at rest. Vzz is the tensor's principal value of largest size. A coupling is the size of eQVzz/h, for the isotope's tabulated quadrupole moment Q (Stone, IAEA, INDC(NDS)-0833, 2021). A site's number counts its element's sites in the structure's order.", "Spin–orbit coupling is left out, which can move the gradients at and beside Lu. In our tests it moved some heavy elements' by next to nothing, and Bi's in Bi₂Se₃ by over half.", "The remaining notes are on the crystal's structure and ground state.", "The gap in r²SCAN is typically 20 to 30% too narrow, by our tests."], "structure": {"cell": {"a": 4.319, "c": 22.347}, "sites": [["Ba", "2a", 0, 0, 0], ["Ba", "4e", 0, 0, 0.1762], ["Lu", "4e", 0, 0, 0.4061], ["O", "2b", 0, 0, 0.5], ["O", "8g", 0, 0.5, 0.1055], ["F", "4e", 0, 0, 0.2966]], "relaxed_in": "r²SCAN", "starting_structure": "a calculated one, made by putting other elements into a structure from the Materials Project or the Crystallography Open Database and relaxing it with the learned potential PET-OMat"}, "values": {"sites": {"Ba1": {"Vzz_1e21_V_per_m2": 2.69, "asymmetry": 0.0, "isotope": "137Ba", "quadrupole_coupling_size_MHz": 15.4, "highest_NQR_line_MHz": 7.69}, "Ba2": {"Vzz_1e21_V_per_m2": -7.15, "asymmetry": 0.0, "isotope": "137Ba", "quadrupole_coupling_size_MHz": 40.8, "highest_NQR_line_MHz": 20.4}, "Lu": {"Vzz_1e21_V_per_m2": 23.1, "asymmetry": 0.0, "isotope": "175Lu", "quadrupole_coupling_size_MHz": 1952, "highest_NQR_line_MHz": 418}, "O1": {"Vzz_1e21_V_per_m2": -2.72, "asymmetry": 0.0, "Vzz_axis": "along c (towards a neighbouring Lu)", "isotope": "17O", "quadrupole_coupling_size_MHz": 1.68, "highest_NQR_line_MHz": 0.505}, "O2": {"Vzz_1e21_V_per_m2": -2.18, "asymmetry": 0.57, "Vzz_axis": "at right angles to c (towards a neighbouring Lu)", "isotope": "17O", "quadrupole_coupling_size_MHz": 1.35, "highest_NQR_line_MHz": 0.384}, "F": {"Vzz_1e21_V_per_m2": 0.35, "asymmetry": 0.0}}}, "ground_state": {"method": "r²SCAN", "program": "dft", "energy_above_hull_meV_per_atom": 1, "magnetic_order": "none"}, "notes_on_the_results": {"notes": ["By Löwdin's projections, O1's p orbital along the axis of Vzz holds 1.68 electrons, and the two across it 1.65 each on average; O2's p orbital along the axis of Vzz holds 1.69 electrons, and the two across it 1.65 each on average. These counts move charge from anions to cations, so they compare only between sites with like neighbours, and to about 0.03 electron. In our tests an imbalance of under 0.2 electron followed the gradient poorly."]}, "run_times": {"this_property": ["r²SCAN single point with electric field gradients (12 atoms, 243 k-points): 21 s on 4 vCPUs (Intel Xeon).", "r²SCAN single point (12 atoms, 243 k-points): 30 s on 4 vCPUs (Intel Xeon).", "Together these used 3.4 vCPU-minutes."]}}